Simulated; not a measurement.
{"formula": "Nb3MnFe8", "space_group": "R3m", "property": "magnetocrystalline anisotropy and orbital moments", "method": {"name": "r²SCAN with spin–orbit coupling, in the projected form, by second variation, summed by tetrahedra, without the spins' canting", "program": "dft", "known_error": "On 20 ferromagnetic metals in our tests, given their measured structures and orders, it had the measured easy direction for 16 and the anisotropy constant within a factor of two for 10, but another order can reverse its sign. r²SCAN has no unique form for spins that can tilt. On 60 random magnets with small cells, in the DFT code but with smearing, older PAW data and coarser k-meshes, the spin–orbit part in its multicollinear form, which we trust less, differed from the projected form's by a median of 21%, and had the other sign for 6."}, "notes": ["The anisotropy field is 2K/M, the magnetic hardness is √(K/μ₀M²), and the bound on the energy product is for a coercivity as large as that field.", "The anisotropy is for 0 K, and includes the dipolar energy. We haven't tested the orbital moments against measurements.", "An element's sites are numbered as they come in the structure.", "The remaining notes are on the crystal's structure and ground state.", "r²SCAN puts the magnetic metals Cr, Fe and Co too low in energy beside many of their compounds, so one that has been made can seem unstable, most of all where that element is among its competing phases.", "r²SCAN can give a metal moments that are too large, or that the real one lacks, and can choose the wrong order."], "structure": {"cell": {"a": 4.84, "c": 23.775}, "sites": [["Nb", "3a", 0, 0, 0], ["Nb", "3a", 0, 0, 0.1272], ["Nb", "3a", 0, 0, 0.5062], ["Mn", "3a", 0, 0, 0.628], ["Fe", "3a", 0, 0, 0.3151], ["Fe", "3a", 0, 0, 0.8151], ["Fe", "9b", 0.1669, 0.8331, 0.3982], ["Fe", "9b", 0.1671, 0.8329, 0.899]], "relaxed_in": "r²SCAN", "starting_structure": "a calculated one from the Alexandria database"}, "values": {"anisotropy_constant_MJ_per_m3": 0.21, "anisotropy_energy_meV_per_magnetic_atom": 0.023, "easy_axis": "c", "direction_is_clear_of_the_k_point_error": true, "anisotropy_field_T": 0.36, "magnetic_hardness_parameter": 0.35, "bound_on_the_energy_product_kJ_per_m3": 315, "spin_magnetisation_T": 1.46, "orbital_moments_μB": {"spins along c": {"Nb1": -0.016, "Nb2": 0.001, "Nb3": -0.005, "Fe1": 0.041, "Fe2": 0.045, "Fe3": 0.043, "Fe4": 0.04}, "spins along a": {"Nb1": -0.017, "Nb2": -0.005, "Nb3": -0.009, "Fe1": 0.042, "Fe2": 0.042, "Fe3": 0.044, "Fe4": 0.042}}}, "ground_state": {"method": "r²SCAN", "program": "dft", "energy_above_hull_meV_per_atom": 4, "magnetic_order": "ferrimagnetic"}, "notes_on_the_results": {"notes": ["Spin–orbit coupling is added to the collinear state by second variation. In r²SCAN the spin moments within atomic spheres are Nb1 −0.82, Nb2 −0.41, Nb3 −0.55, Mn 3.69, Fe1 2.49, Fe2 2.54, Fe3 2.49, Fe4 2.51 μB. The magnetic atoms are taken to be those of Mn, Fe1, Fe2, Fe3 and Fe4.", "The easy axis is c. Spins at right angles to it, along a, cost 0.0232 meV per magnetic atom more, so K = 0.209 MJ/m³, to within about 0.052 from the k-points and how they are summed.", "In meV per magnetic atom, the energy along a less that along c is made of +0.0229 from spin–orbit coupling in second variation with smearing, +0.0029 from removing the smearing and −0.0025 from the dipolar fields between the atoms (without a sample's shape). Half the change in each element's spin–orbit energy is Nb +0.0067, Mn +0.0050, Fe +0.0108. That splits what two elements cause together equally between them, and would add up to the first part if second order were exact.", "Orbital moments are means over a site's atoms, projected on orthogonalised (Löwdin) atomic orbitals, in second variation, and positive where parallel to the atom's spin.", "The dipolar part is summed over the spin density of the run without spin–orbit coupling. It leaves out each atom's field on itself, taking an atom to be all the points that lie nearest to it. With touching spheres as the atoms, it would be −0.0026 meV per magnetic atom, in place of −0.0025.", "In its projected form, r²SCAN sees the spin density only along the direction that is being tested, so a tilt of the spins away from that direction has no exchange field. Symmetry lets the spins cant when they lie along some of these directions. The projected form leaves out the energy of that canting, which can exceed the whole anisotropy, and reverse its sign.", "The finest k-mesh has 2,048 points. The directions' energies are summed on it by tetrahedra, which have no smearing but converge more slowly with the k-mesh. The density, the spin and orbital moments and the elements' shares have a Gaussian smearing of 0.1 eV. The PAW data and the cutoff, of 561 eV, are the defaults of the DFT code."]}, "run_times": {"this_property": ["r²SCAN single point (12 atoms, 256 k-points, spin-polarised): 43 s on 4 vCPUs (Intel Xeon).", "NumPy and SciPy, dipolar sum over the spin density: 5 s on 4 vCPUs (Intel Xeon).", "r²SCAN single point with force-theorem magnetic anisotropy, continued from the converged state (12 atoms, 256 k-points, 2,048-point k-mesh for the non-self-consistent bands, spin-polarised): 7.0 min on 4 vCPUs (Intel Xeon).", "Together these used 31 vCPU-minutes."]}}